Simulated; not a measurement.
{"formula": "Cs2KTaPo4", "space_group": "I-42m", "property": "orbital make-up of the electronic states", "method": {"name": "r²SCAN+rVV10, with Löwdin's projections of the states", "program": "our DFT code", "known_error": "In our tests on 61 crystals, our DFT code and VASP agreed within 0.05 eV on a centre and 1 point on a share nine times in ten, but another choice of orbitals often changes a share by 10 to 60% of itself, and typically moves a centre by 0.1 eV, or by 0.3 for an early metal's d and 0.7 for a metal's p."}, "notes": ["Our DFT code projects the states on free atoms' orbitals, made orthogonal by Löwdin's method, and our own script averages over energy, so counts and shares are approximate.", "A shell's centre is the mean energy of the middle 80% of its filled states, over all its element's atoms, and its marks are the means around their 10% and 90% points. Its count includes its share of the bonds, so a formally empty shell has one too.", "Energies are from the valence-band top, and states are counted down to −17 eV. A shell may have gaps between its marks, so its centre is a mean and needn't be a level. Weight in a distant band can pull a mark far out, and the centre too.", "The shares of the highest filled and the lowest empty state are means over any states that are degenerate with them. Those within 0.3 eV can differ, since a flatter band nearby can outweigh that state.", "The rest of the states lies in shells that aren't named, such as most elements' outer s, or in no orbital, as between the atoms. Most metals' empty p shells aren't projected on, so their neighbours' counts and shares take in part of that weight.", "The empty d shell of Cs isn't projected on, so the other atoms' shares take in part of that weight.", "These states are calculated without spin–orbit coupling, which would split Cs 5p, Po 6p and Ta 5d.", "The remaining notes are on the crystal's structure and ground state.", "One compound that might be among its lowest competing phases, Ta₂₁Po₁₃ (structure by analogy, space group P6mm, with 136 atoms in its primitive cell), went uncalculated, so the energy above the hull may be too low.", "Nearly all the compounds of Po from which the hull is built are copies of like elements' compounds, so a missing competing phase is likelier than usual.", "Without spin–orbit coupling, the gap in r²SCAN+rVV10 of a compound of Pb, Bi or Po can be far wider than the real one, as it is in PbTe and Bi₂Te₃.", "With spin–orbit coupling a gap in r²SCAN+rVV10 is usually too narrow, so it needn't be nearer the real one than the gap without."], "structure": {"cell": {"a": 9.271, "c": 8.53}, "sites": [["Cs", "4c", 0, 0.5, 0], ["K", "2a", 0, 0, 0], ["Ta", "2b", 0, 0, 0.5], ["Po", "8i", 0.1688, 0.1688, 0.3166]], "relaxed_in": "r²SCAN+rVV10", "starting_structure": "a guess, made by putting other elements into another crystal's structure, with its cell estimated from like compounds, by learned potentials and a fit to DFT's volumes"}, "values": {"filled_shells": {"Cs 5p": {"electrons_per_atom": 6.0, "centre_eV": -8.62, "lower_mark_eV": -8.9, "upper_mark_eV": -8.5}, "K 3p": {"electrons_per_atom": 6.0, "centre_eV": -14.05, "lower_mark_eV": -14.1, "upper_mark_eV": -14.0}, "Ta 5d": {"electrons_per_atom": 3.7, "centre_eV": -1.7, "lower_mark_eV": -4.4, "upper_mark_eV": -1.2}, "Po 6p": {"electrons_per_atom": 4.7, "centre_eV": -1.31, "lower_mark_eV": -2.5, "upper_mark_eV": -0.4}}, "shares_within_0.3_eV_of_the_valence_band_top_percent": {"Po 6p": 95, "Ta 5d": 1, "the rest": 3}, "shares_within_0.3_eV_of_the_conduction_band_bottom_percent": {"Ta 5d": 65, "Po 6p": 15, "the rest": 20}, "shares_of_the_highest_filled_state_percent": {"Po 6p": 98, "the rest": 2}, "shares_of_the_lowest_empty_state_percent": {"Ta 5d": 69, "Po 6p": 8, "the rest": 23}}, "ground_state": {"method": "r²SCAN+rVV10", "program": "our DFT code", "energy_above_hull_meV_per_atom": 20, "magnetic_order": "none"}, "notes_on_the_results": {"notes": ["The highest energy at which Cs 5p holds most of the states is −8.39 eV, and the next band begins 5.10 eV above that. The highest energy at which K 3p holds most of the states is −13.99 eV, and the next band begins 1.70 eV above that."]}, "run_times": {"this_property": ["Our DFT code, r²SCAN+rVV10 single point with density of states (8 atoms, 4×4×4 k-mesh, 9×9×9 k-mesh for the density of states): 59 s on 16 vCPUs (Intel Xeon)."]}}